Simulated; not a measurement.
{"material": "rutile TiO₂, as a (110) film at −1% biaxial strain", "wanted": "its permittivity, soft modes and gap, as a capacitor's dielectric", "series": ["rutile TiO₂, as a (110) film under biaxial strain: the strain changes", "rutile TiO₂, as a (hkl) film at −1% biaxial strain: the film's plane changes"], "method": "Plane-wave PAW DFT in VASP 6.6.1 (a patched build, r10), at 0 K and without spin, in a neutral periodic cell, Ti₈O₁₆. It has a cutoff of 600 eV, mostly the GW potentials, a correction for Pulay stress, and 16 k-points, moved a quarter of a step off Γ. The learned potential PET-MAD searched for distortions from 33 shaken starts, and PBEsol relaxed its lowest minimum. Each functional relaxed the atoms and the lattice itself, and went on downhill wherever a vibration at Γ was unstable, alone or with a strain, whose stiffness was taken from the learned potential. So only distortions with this cell's period were tried. The film is a bulk cell with no surfaces, which can stretch and shear out of its plane. Its strain is counted from the stress-free cell's lattice in the same functional, made tetragonal at its own volume, and is positive in tension. Force constants are by central differences: along all 69 directions in PBEsol, and along the soft and polar ones (13 in r²SCAN+rVV10 and 12 in the LDA) in the others, with PBEsol's between the rest. Optical permittivities and Born charges are by perturbation theory, which VASP doesn't have for meta-GGAs. So each permittivity that is labelled r²SCAN+rVV10 has that functional's structure and forces, but PBEsol's optical part and Born charges on that structure. For fields of 1 MV/cm, the atoms are relaxed at fixed strain under the field's forces on their zero-field Born charges, with the symmetry that the field leaves. Gaps are on a finer mesh through Γ. A hybrid's is for the r²SCAN+rVV10 structure, as PBEsol's gap there plus the hybrid's change from it on a coarse mesh. The dielectric-dependent hybrid is PBE0 with its share of exact exchange set to 1 over PBEsol's mean optical permittivity there.", "definitions": "Permittivities are relative and at fixed strain, for one domain with classical ions at 0 K, and have no part from moving walls, hopping defects or carriers. a, b and c are the conventional axes of the ideal rutile structure, as this cell deforms them. Where it shears them, values along a, b and c are along the three perpendicular directions that lie nearest to them. A mean is a third of the trace. A numerical range is for every force constant being 0.1 eV/Å² stiffer or softer, and a permittivity is given as over a value where a direction that carries a dipole is too flat to resolve. The permittivity between two fields is the change in electric displacement over the change in field, each applied to the relaxed cell. An axis's soft mode is the lowest transverse vibration that gives at least a tenth of the ions' permittivity along it, or else the one that gives most. Where several give about a tenth, a slight change in the forces can change which that is. Even with no strain, a film's plane can split equal vibrations, and so their share. A negative frequency is an imaginary one. A polar distortion is one that allows a polarisation which the ions on their ideal sites wouldn't, and may be only a dopant's off-centring. Shifts are from the nearest ideal sites, less the anions' mean shift. Their polarisation has no part from the electrons, and includes that of the atoms that move around a dopant or vacancy, which isn't ferroelectricity. Space groups hold within 0.012 Å, and coordinations are Hoppe's effective ones. A cell's framework is the bonds of the cations on Ti's sites, up to 1.3 times each one's mean length. The cell counts as its phase while it keeps most of the ideal framework's bonds, gains few others, and keeps roughly its shape, so it may be tilted, distorted, or rebuilt around a dopant.", "known_errors": ["Against measurements, where the first method is judged by marks that were set beforehand. In these checks alone, a cell with any polar distortion counts as having a 1/ε of 0, since none of the measured crystals is ferroelectric.", "1/ε of rutile, anatase, SnO₂ and GeO₂ at room temperature, in r²SCAN+rVV10, PBEsol and the LDA: 7 values are off by a mean 27%, 31% and 21%, or with signs −23%, −31% and −19% (mark 20%). That misses.", "1/ε of rutile, titanates and BaZrO₃ under 50 K, in r²SCAN+rVV10, PBEsol and the LDA: 6 values are off by a mean 32%, 49% and 31%, or with signs −27%, −49% and −2.7% (mark 20%). That misses.", "1/ε between undoped oxides or their axes, in r²SCAN+rVV10, PBEsol and the LDA: 20 changes are off by 23%, 24% and 26% of their mean size (mark 50%); the sign is right in 20, 20 and 20 of 20 (mark 80%). That passes. Scored again afterwards, with each polar cell's own permittivity: 20 changes are off by 24%, 26% and 26% of their mean size; the sign is right in 20, 19 and 20 of 20.", "Anatase's soft mode under strain, with no measurement on strained rutile, in r²SCAN+rVV10, PBEsol and the LDA: 3 changes are off by 113%, 121% and 62% of their mean size (mark 50%); the sign is right in 3, 3 and 3 of 3 (mark 100%). That misses.", "SrTiO₃'s permittivity between ±1 MV/cm at room temperature, from a fit that is probably extrapolated, and which of two directions in rutile a field lowers more, in r²SCAN+rVV10, PBEsol and the LDA: 1 value is off by 39%, 54% and 17%, or with signs 39%, 54% and 17% (mark 30%); the sign is right in 1, 1 and 1 of 1 (mark 100%). That misses.", "Undoped oxides' soft modes at room temperature, in r²SCAN+rVV10, PBEsol and the LDA: 11 values are off by a mean 17%, 27% and 15%, or with signs −14%, −27% and −9% (mark 15%). That misses.", "Lattice constants from rutile to RuO₂, IrO₂ and SnO₂, in r²SCAN+rVV10, PBEsol and the LDA: 6 changes are off by 10%, 17% and 16% of their mean size (mark 20%); the sign is right in 6, 6 and 6 of 6 (mark 100%). That passes.", "Undoped oxides' lattice constants at room temperature, in r²SCAN+rVV10, PBEsol and the LDA: 12 values are off by a mean 0.2%, 0.3% and 1.2%, or with signs −0.2%, −0.3% and −1.2% (mark 0.5%). That passes.", "Undoped oxides' optical permittivity, which for the first method is PBEsol's on its structure, in r²SCAN+rVV10, PBEsol and the LDA: 7 values are off by a mean 15%, 16% and 15%, or with signs 15%, 16% and 15% (mark 10%). That misses.", "Undoped oxides' gaps, mostly optical ones, in HSE06, the dielectric-dependent hybrid, r²SCAN+rVV10, PBEsol and the LDA: 18 values are off by a mean 8%, 6%, 29%, 42% and 40%, or with signs −2.6%, 3.0%, −29%, −42% and −40% (mark 10%); 11 changes are off by 38%, 20%, 38%, 48% and 43% of their mean size (mark 50%); the sign is right in 10, 11, 10, 9 and 10 of 11 (mark 80%). That passes.", "Undoped rutile TiO₂ is much too soft here. Its permittivity in r²SCAN+rVV10 is about 270 along a and 440 along c, against a measured 90 and 167 at room temperature, and 115 and 251 at 4 K (Samara and Peercy). So it probably turns polar too readily with strain or dopants. In PBEsol even the stress-free crystal distorts, by its vibration at (½, ½, ¼), which the real one doesn't.", "A ferroelectric cell's permittivity is that of one frozen domain. So a dopant or strain that makes it more polar can lower it here, and yet raise it at room temperature, by bringing the Curie point nearer. No such permittivity has a check against measurements.", "A finer k-mesh moved a soft mode's force constant by up to 0.1 eV/Å² in rutile, anatase and SrTiO₃, which is about 3% of a permittivity of 100, and 30% of one of 1,000. Equivalent axes can differ by as much. Four cases were repeated whole on finer meshes, which moved their gaps by under 1%.", "In the first 63 repeats in Quantum ESPRESSO, with other potentials, PBEsol's 1/ε differed by a median 3%. Soft crystals differed more: KTaO₃'s permittivity was about 330 here and 2,500 there, and BaO's 109 and 75.", "The learned potential slightly favours polar forms. Of the first 135 cells that were searched again from another seed, two ended lower, by 1 and 4 meV per formula unit. "], "doubts": ["Some of these results are doubtful; see the notes after them."], "static_permittivity_normal_to_the_film": {"r²SCAN+rVV10": 213, "PBEsol": 171, "LDA": 305}, "static_permittivity_along_a_b_c": {"r²SCAN+rVV10": [155, 155, 213], "PBEsol": [141, 141, 280], "LDA": [198, 198, 220]}, "mean_static_permittivity": {"r²SCAN+rVV10": 175, "PBEsol": 187, "LDA": 205}, "principal_static_permittivities": {"r²SCAN+rVV10": [97.7, 213, 213], "PBEsol": [111, 171, 280], "LDA": [91.2, 220, 305]}, "optical_permittivity_along_a_b_c": {"PBEsol on the r²SCAN+rVV10 structure": [7.28, 7.28, 8.7], "PBEsol": [7.16, 7.16, 8.64], "LDA": [7.41, 7.41, 8.79]}, "normal to the film": {"static_permittivity's_numerical_range": {"r²SCAN+rVV10": [201, 228], "PBEsol": [162, 181], "LDA": [280, 334]}, "permittivity_between_fields_of_±1_MV_per_cm": {"r²SCAN+rVV10": 240, "PBEsol": 287, "LDA": 202}, "polarisation_gained_in_each_field_uC_per_cm2": {"r²SCAN+rVV10": [21.14, 21.14], "PBEsol": [25.3, 25.3], "LDA": [17.84, 17.84]}, "energy_stored_in_each_field_J_per_cm3": {"r²SCAN+rVV10": [8.75, 8.75], "PBEsol": [11.27, 11.27], "LDA": [7.35, 7.35]}}, "soft_mode_along_a_b_c_per_cm": {"r²SCAN+rVV10": [97, 97, 98], "PBEsol": [97, 97, 88], "LDA": [101, 101, 98]}, "its_share_of_the_ions'_permittivity": {"r²SCAN+rVV10": [0.17, 0.17, 0.31], "PBEsol": [0.21, 0.21, 0.4], "LDA": [0.77, 0.77, 0.35]}, "the_cell's_lowest_and_highest_optical_vibration_per_cm": {"PBEsol": [26, 814]}, "gap_eV": {"r²SCAN+rVV10": 2.25, "PBEsol": 1.9, "LDA": 1.86, "HSE06": 3.45, "dielectric-dependent hybrid": 3.06}, "dielectric-dependent_hybrid's_share_of_exact_exchange": 0.129, "space_group": {"r²SCAN+rVV10": "Imma", "PBEsol": "Imma", "LDA": "Cmmm"}, "a_b_c_A": {"r²SCAN+rVV10": [4.572, 4.572, 2.921], "PBEsol": [4.585, 4.585, 2.91], "LDA": [4.537, 4.537, 2.89]}, "angles_deg": {"r²SCAN+rVV10": [90.0, 90.0, 89.1], "PBEsol": [90.0, 90.0, 89.1], "LDA": [90.0, 90.0, 89.2]}, "volume_per_formula_unit_A3": {"r²SCAN+rVV10": 30.53, "PBEsol": 30.58, "LDA": 29.75}, "mean_polar_shift_of_Ti_along_a_b_c_A": {"r²SCAN+rVV10": [0.0, 0.0, 0.0], "PBEsol": [0.0, 0.0, 0.0], "LDA": [0.0, 0.0, 0.0]}, "as_a_film": {"normal_along_a_b_c": [0.71, 0.71, 0.0], "mean_stress_in_the_plane_GPa": {"r²SCAN+rVV10": -6.6, "PBEsol": -5.9, "LDA": -6.9}, "energy_over_the_stress-free_cell_meV_per_formula_unit": {"r²SCAN+rVV10": 12.4, "PBEsol": 11.0, "LDA": 12.3}}, "what_explains_them_in_r²SCAN+rVV10": {"by_element": {"Ti": {"mean_bond_A": 1.942, "shortest_bond_A": 1.9, "coordination": 5.9, "largest_shift_A": 0.08, "mean_PBEsol_born_charge_along_a_b_c_e": [6.22, 6.22, 7.58]}, "O": {"largest_shift_A": 0.01, "mean_PBEsol_born_charge_along_a_b_c_e": [-3.11, -3.11, -3.79]}}, "framework's_bonds": {"ideal": 48, "lost": 0, "new": 0}, "valence_edge": {"over_the_mean_potential_at_the_oxygen_cores_eV": 122.79, "elements'_shares": {"O": 0.97}}, "conduction_edge": {"over_the_mean_potential_at_the_oxygen_cores_eV": 125.04, "elements'_shares": {"Ti": 0.96}}}, "changes": {"from": "rutile TiO₂, as a (110) film at 0% biaxial strain", "1000 over the static permittivity normal to the film": {"r²SCAN+rVV10": 1.0, "PBEsol": 2.5, "LDA": -1.8, "methods_agree_on_the_sign": "no"}, "1000 over the mean static permittivity": {"r²SCAN+rVV10": 2.6, "PBEsol": 3.3, "LDA": 0.8, "methods_agree_on_the_sign": "yes"}, "the permittivity between fields of ±1 MV/cm normal to the film": {"r²SCAN+rVV10": 47.0, "PBEsol": 62.0, "LDA": 39.0, "methods_agree_on_the_sign": "yes"}, "the gap, in eV": {"r²SCAN+rVV10": 0.04, "PBEsol": 0.03, "LDA": 0.02, "HSE06": 0.05, "dielectric-dependent hybrid": 0.06, "methods_agree_on_the_sign": "too close to tell"}}, "r²SCAN+rVV10_structure": {"cell_A": [[4.607, 4.607, 0.0], [4.538, -4.538, 0.0], [-4.572, -0.034, -5.842]], "fractional_positions": {"Ti": "0.3866 0.8750 0.7500; 0.1250 0.6250 0.2500; 0.8634 0.3750 0.7500; 0.2414 0.2500 0.5000; 0.6250 0.1250 0.2500; 0.0086 0.0000 0.0000; 0.7586 0.7500 0.5000; 0.4914 0.5000 0.0000", "O": "0.3750 0.1789 0.7500; 0.3750 0.5711 0.7500; 0.0549 0.7503 0.5005; 0.4467 0.7496 0.4992; 0.1250 0.3211 0.2500; 0.1250 0.9289 0.2500; 0.1951 0.4997 0.9995; 0.8750 0.0711 0.7500; 0.8750 0.6789 0.7500; 0.5524 0.2496 0.4992; 0.9456 0.2503 0.5005; 0.6250 0.4289 0.2500; 0.3044 0.9997 0.9995; 0.6976 0.0004 0.0008; 0.6250 0.8211 0.2500; 0.8033 0.5004 0.0008"}}, "notes_on_the_results": {"doubts": ["In PBEsol a field of 1 MV/cm seems to switch the cell to another polarisation or form, which may even lie slightly lower, so the permittivity between the fields includes that jump, and may not be reversible.", "In the LDA a vibration is so flat that the space group, and the directions of any tilts or polarisation, aren't settled."]}, "run_times": ["a search with the learned potential PET-MAD, 2 runs (24 atoms): 63 to 72 s each on 16 vCPUs (AMD EPYC, Intel Xeon).", "PBEsol relaxation in VASP, 6 runs (24 atoms): 277 to 577 s each on 16 vCPUs (AMD EPYC, Intel Xeon).", "PBEsol forces on displaced atoms in VASP, 11 runs (24 atoms): 512 to 955 s each on 16 vCPUs (AMD EPYC, Intel Xeon).", "r²SCAN+rVV10 relaxation in VASP, 3 runs (24 atoms): 872 to 1,492 s each on 16 vCPUs (AMD EPYC, Intel Xeon).", "PBEsol permittivity and Born charges by perturbation theory in VASP, 3 runs (24 atoms): 1,226 to 1,430 s each on 16 vCPUs (AMD EPYC, Intel Xeon).", "r²SCAN+rVV10 forces on displaced atoms in VASP, 6 runs (24 atoms): 494 to 1,082 s each on 16 vCPUs (AMD EPYC, Intel Xeon).", "r²SCAN+rVV10 relaxation under constant forces in VASP, 2 runs (24 atoms): 1,442 to 1,650 s each on 16 vCPUs (AMD EPYC).", "r²SCAN+rVV10 levels on a fine mesh in VASP (24 atoms): 590 s on 16 vCPUs (AMD EPYC).", "PBEsol relaxation under constant forces in VASP (24 atoms): 546 s on 16 vCPUs (AMD EPYC).", "PBEsol levels on a fine mesh in VASP, 3 runs (24 atoms): 227 to 297 s each on 16 vCPUs (AMD EPYC, Intel Xeon).", "LDA relaxation in VASP, 2 runs (24 atoms): 646 to 877 s each on 16 vCPUs (AMD EPYC).", "LDA forces on displaced atoms in VASP, 2 runs (24 atoms): 286 to 709 s each on 16 vCPUs (AMD EPYC, Intel Xeon).", "LDA permittivity and Born charges by perturbation theory in VASP (24 atoms): 1,639 s on 16 vCPUs (Intel Xeon).", "LDA relaxation under constant forces in VASP (24 atoms): 273 s on 16 vCPUs (Intel Xeon).", "LDA levels on a fine mesh in VASP (24 atoms): 185 s on 16 vCPUs (AMD EPYC).", "HSE06 single point in VASP, 2 runs (24 atoms): 423 to 667 s each on 32 vCPUs (AMD EPYC).", "dielectric-dependent hybrid single point in VASP (24 atoms): 557 s on 32 vCPUs (AMD EPYC)."]}